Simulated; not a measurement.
{"formula": "La4Ni3Pb4", "space_group": "R3", "property": "Bader charges", "method": {"name": "r²SCAN, with Bader's analysis of the density", "program": "our DFT code", "known_error": "In our tests on over 100 crystals, our DFT code's and VASP's mean charges of an element differed by 0.01 e in the median, and by about 0.3 e at most, in perchlorates, where our DFT code's match a calculation with all the electrons."}, "notes": ["Sites are numbered by element in the order of the structure's list, and are given only where an element's atoms differ by 0.05 e or more.", "A Bader charge is not an oxidation state: in a salt it's usually smaller, and in an alloy it also counts how the atoms share the space.", "Our own script averages the atoms' charges, and gives any maximum of the density on a bond between two like atoms of a non-metal or metalloid to those atoms.", "Electrons between the atoms, as in an electride, count as an atom's unless the density has a maximum there.", "The values leave out spin–orbit coupling."], "structure": {"cell": {"a": 9.849, "c": 10.408}, "sites": [["La", "3a", 0, 0, 0], ["La", "9b", 0.0098, 0.7586, 0.5496], ["Ni", "9b", 0.0318, 0.1567, 0.742], ["Pb", "3a", 0, 0, 0.3278], ["Pb", "9b", 0.0633, 0.347, 0.9433]], "relaxed_in": "r²SCAN", "starting_structure": "a calculated one from the Materials Project"}, "values": {"mean_charges_e": {"La": 1.27, "Ni": -0.69, "Pb": -0.75}, "charges_of_unlike_sites_e": {"Pb1": -0.85, "Pb2": -0.72}, "mean_basin_volumes_Å3": {"La": 25.8, "Ni": 18.8, "Pb": 33.0}}, "ground_state": {"method": "r²SCAN", "program": "our DFT code", "energy_above_hull_meV_per_atom": 205, "magnetic_order": "none"}, "run_times": {"this_property": ["Our DFT code, r²SCAN single point with Bader charges (11 atoms, 320 k-points): 31 s on 16 vCPUs (AMD EPYC)."]}}